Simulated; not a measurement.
{"formula": "Sc2FeGa8", "space_group": "P4/mmm", "property": "orbital make-up of the electronic states", "method": {"name": "r²SCAN, with Löwdin's projections of the states", "program": "our DFT code", "known_error": "In our tests on 61 crystals, our DFT code and VASP agreed within 0.05 eV on a centre and 1 point on a share nine times in ten, but another choice of orbitals often changes a share by 10 to 60% of itself, and typically moves a centre by 0.1 eV, or by 0.3 for an early metal's d and 0.7 for a metal's p."}, "notes": ["Our DFT code projects the states on free atoms' orbitals, made orthogonal by Löwdin's method, and our own script averages over energy, so counts and shares are approximate.", "A shell's centre is the mean energy of the middle 80% of its filled states, over all its element's atoms, and its marks are the means around their 10% and 90% points. Its count includes its share of the bonds, so a formally empty shell has one too.", "Energies are from the Fermi level, and states are counted down to −12 eV, or −17 for Sc 3d, Ga 4s and Ga 4p. A shell may have gaps between its marks, so its centre is a mean and needn't be a level. Weight in a distant band can pull a mark far out, and the centre too.", "Densities of states are of both spins, and are converged to about 5%, except beside narrow peaks and in dips. Those at the Fermi level are averaged over about 0.1 eV, so beside a steep edge they take in its tail.", "The rest of the states lies in shells that aren't named, such as most elements' outer s, or in no orbital, as between the atoms. Most metals' empty p shells aren't projected on, so their neighbours' counts and shares take in part of that weight.", "The d shell of Sc is wide enough to take in part of the neighbours' states, so its weight in the filled states and at the Fermi level can be too high.", "The remaining notes are on the crystal's structure and ground state.", "r²SCAN puts the magnetic metals Cr, Fe and Co too low in energy beside many of their compounds, so one that has been made can seem unstable, most of all where that element is among its competing phases.", "r²SCAN can give a metal moments that are too large, or that the real one lacks, and can choose the wrong order."], "structure": {"cell": {"a": 4.093, "c": 10.766}, "sites": [["Sc", "2g", 0, 0, 0.3111], ["Fe", "1a", 0, 0, 0], ["Ga", "2e", 0, 0.5, 0.5], ["Ga", "2h", 0.5, 0.5, 0.3085], ["Ga", "4i", 0, 0.5, 0.1232]], "relaxed_in": "r²SCAN", "starting_structure": "a calculated one, made by putting other elements into a structure from the Materials Project or the Crystallography Open Database and relaxing it with the learned potential PET-OMat"}, "values": {"filled_shells": {"Sc 3d": {"electrons_per_atom": 2.1, "centre_eV": -2.34, "lower_mark_eV": -6.4, "upper_mark_eV": -0.4}, "Fe 3d": {"electrons_per_atom": 6.9, "centre_eV": -2.32, "lower_mark_eV": -4.1, "upper_mark_eV": -0.7}, "Ga 4s": {"electrons_per_atom": 1.1, "centre_eV": -6.66, "lower_mark_eV": -10.1, "upper_mark_eV": -2.6}, "Ga 4p": {"electrons_per_atom": 2.1, "centre_eV": -3.93, "lower_mark_eV": -8.7, "upper_mark_eV": -1.0}}, "states_at_the_fermi_level_per_eV_per_atom": 0.3, "mean_states_per_eV_per_atom_in_ranges_from_the_fermi_level": {"−1.5 to 0 eV": 0.43, "−0.3 to 0 eV": 0.29, "0 to 0.3 eV": 0.35, "0 to 1.5 eV": 0.42}, "shares_at_the_fermi_level_percent": {"Ga 4p": 38, "Sc 3d": 25, "Fe 3d": 24, "Ga 4s": 10, "the rest": 3}, "states_at_the_fermi_level_per_eV_per_atom_of_its_element": {"Sc 3d": 0.42, "Fe 3d": 0.79, "Ga 4s": 0.041, "Ga 4p": 0.16}}, "ground_state": {"method": "r²SCAN", "program": "our DFT code", "energy_above_hull_meV_per_atom": 3, "magnetic_order": "antiferromagnetic"}, "notes_on_the_results": {"notes": ["Within 1.5 eV of the Fermi level the density of states, per eV and atom and averaged over about 0.1 eV, is highest (0.81) at −1.45 eV. Within 1.5 eV of the Fermi level it is lowest (0.29) at −0.15 eV."]}, "run_times": {"this_property": ["Our DFT code, r²SCAN single point with density of states (22 atoms, 7×7×7 k-mesh, 12×12×12 k-mesh for the density of states, spin-polarised): 3.3 min on 16 vCPUs (AMD EPYC)."]}}